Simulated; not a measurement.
{"material": "amorphous Nb₀.₅Y₀.₅O₁.₇₁N₀.₁₉ on AlGaAs₂", "family": "amorphous insulators on silicon, germanium and other cubic channels", "design": {"channel": "AlGaAs2", "host": "Y", "guest": "Nb", "share": 0.5, "nitrogen": 0.1}, "what": "one cell of amorphous Nb₀.₅Y₀.₅O₁.₇₁N₀.₁₉", "formula": "Nb17Y17N6O59", "method": "Quenched from the melt with the learned potential PET-MAD, which also gave the vibrations, and relaxed with its cell in r²SCAN (our DFT code). The gap with vibrations is from one snapshot, so its difference from the gap at rest is noisy. A gap is at Γ. It passes over one filled level for every 20 anions, and up to as many empty ones that are spread over fewer than ten atoms. The optical permittivity is from r²SCAN in VASP.", "check_against_measurements": {"summary": "This method failed its check, against internal photoemission from one group on 12 channels and photoemission from seven groups on silicon. Between channels, a change in the insulator's conduction edge over the channel's valence edge was 0.68 eV off (root mean square), where 0.5 was allowed and predicting no change gives 0.70. A change of insulator was 0.69 eV off for electrons, against 0.64, and 0.87 for holes, against 0.92. Without silica, both were about twice as far off as predicting no change. Against internal photoemission, the conduction edges of insulators other than silica lay 0.5 eV too low on silicon, on average, and 0.5 eV too high on germanium. Barriers for holes were 0.7 eV too high on average, and Al₂O₃'s and HfO₂'s on silicon 0.9 to 2.3 eV too high. Nine of the alloy channels weren't compared, SiGe among them. The channel's gap, which the barrier for electrons subtracts, is unchecked, as are the density, the permittivity and the bonds.", "properties": {}}, "caveats": ["By our own rule, a cell is partly crystallised if its cations' strongest Bragg peak is over half a perfect crystal's. Glassy ones have 0.15 to 0.4 of it, and some lie between.", "The hybrid's gaps of these glasses can miss those of real films by about 2 eV either way. Silica's is 9.9 eV against a measured 8.9 (Afanas'ev and Stesmans, 2000)."], "quench_ps": 13.8, "partly_crystallised": false, "gap_ev": {"r2scan": 3.278, "hse06": 4.196, "dielectric_dependent_pbe0": 4.858, "dielectric_dependent_pbe0_with_vibrations": 4.654}, "cations": {"Nb": {"anions_around": 5.529, "median_bond_angstrom": 1.962}, "Y": {"anions_around": 6.647, "median_bond_angstrom": 2.328}}, "largest_force_left_ev_angstrom": 0.05, "structure_from_learned_potential": {"lattice_angstrom": [[11.321, 0.0, 0.0], [0.0, 11.321, 0.0], [0.0, 0.0, 11.321]], "sites_fractional": [["O", 0.5702, 0.9117, 0.9747], ["Y", 0.4957, 0.0987, 0.9176], ["N", 0.8361, 0.4843, 0.0216], ["O", 0.49, 0.9485, 0.4688], ["Y", 0.8959, 0.2953, 0.618], ["Y", 0.7119, 0.8911, 0.847], ["N", 0.2192, 0.8896, 0.8005], ["Y", 0.1149, 0.2387, 0.9103], ["O", 0.7223, 0.3056, 0.2915], ["O", 0.4061, 0.2718, 0.9414], ["Nb", 0.9703, 0.5952, 0.115], ["O", 0.2397, 0.2117, 0.748], ["O", 0.1259, 0.1127, 0.0578], ["O", 0.4238, 0.6842, 0.3878], ["O", 0.0545, 0.7395, 0.7833], ["Nb", 0.2352, 0.0354, 0.7144], ["Nb", 0.8543, 0.9899, 0.6203], ["Y", 0.4256, 0.3918, 0.7832], ["O", 0.5845, 0.4822, 0.4033], ["Nb", 0.9119, 0.467, 0.8636], ["O", 0.5063, 0.25, 0.6559], ["O", 0.2766, 0.8798, 0.1538], ["O", 0.0366, 0.5558, 0.9351], ["Nb", 0.4492, 0.8621, 0.0853], ["N", 0.3886, 0.7552, 0.9666], ["O", 0.8864, 0.1199, 0.5014], ["O", 0.7846, 0.3261, 0.818], ["O", 0.2129, 0.1483, 0.3419], ["O", 0.1803, 0.9721, 0.5688], ["Y", 0.5616, 0.2115, 0.1954], ["O", 0.8559, 0.1281, 0.7228], ["O", 0.5149, 0.7918, 0.216], ["Nb", 0.1174, 0.8058, 0.1594], ["N", 0.31, 0.3902, 0.5509], ["N", 0.1338, 0.6433, 0.1476], ["O", 0.92, 0.2123, 0.9791], ["O", 0.6297, 0.716, 0.809], ["O", 0.4028, 0.0381, 0.7409], ["O", 0.6458, 0.0727, 0.8019], ["Y", 0.6886, 0.5871, 0.6416], ["Y", 0.3905, 0.5934, 0.5585], ["Nb", 0.1797, 0.3489, 0.641], ["Nb", 0.7563, 0.4772, 0.3662], ["O", 0.829, 0.0057, 0.95], ["O", 0.0076, 0.3478, 0.7851], ["O", 0.9243, 0.5446, 0.2768], ["Y", 0.5538, 0.0629, 0.6147], ["O", 0.4903, 0.2693, 0.389], ["Nb", 0.3438, 0.3849, 0.0675], ["Y", 0.0669, 0.0702, 0.4284], ["O", 0.6558, 0.1921, 0.0043], ["O", 0.3547, 0.4678, 0.2176], ["O", 0.0607, 0.8911, 0.2921], ["O", 0.0609, 0.8883, 0.0168], ["O", 0.0862, 0.2256, 0.563], ["O", 0.8486, 0.5604, 0.7507], ["O", 0.6731, 0.1833, 0.5067], ["Y", 0.5062, 0.5805, 0.2414], ["Nb", 0.5703, 0.3333, 0.5244], ["O", 0.5992, 0.4792, 0.8777], ["O", 0.1509, 0.4438, 0.3528], ["O", 0.7015, 0.8131, 0.3722], ["Nb", 0.6661, 0.4834, 0.0297], ["O", 0.5624, 0.718, 0.5629], ["O", 0.9011, 0.3742, 0.4187], ["O", 0.6831, 0.0752, 0.279], ["O", 0.7038, 0.5443, 0.2248], ["Nb", 0.0249, 0.501, 0.4239], ["Y", 0.2647, 0.08, 0.175], ["O", 0.0482, 0.4574, 0.5858], ["O", 0.5313, 0.4721, 0.63], ["O", 0.5902, 0.6306, 0.0509], ["O", 0.9262, 0.1205, 0.2777], ["O", 0.1877, 0.3626, 0.043], ["Y", 0.3026, 0.3209, 0.3545], ["O", 0.5588, 0.392, 0.1181], ["Nb", 0.0589, 0.8944, 0.8501], ["O", 0.442, 0.0387, 0.102], ["Y", 0.1008, 0.7815, 0.5923], ["O", 0.0783, 0.0607, 0.8011], ["O", 0.2319, 0.662, 0.6344], ["O", 0.9053, 0.8971, 0.7495], ["O", 0.9451, 0.8969, 0.5077], ["O", 0.7295, 0.4003, 0.5525], ["Y", 0.9491, 0.0566, 0.0932], ["Nb", 0.78, 0.1746, 0.8892], ["Y", 0.8868, 0.7607, 0.3523], ["Nb", 0.5465, 0.8048, 0.4214], ["O", 0.7997, 0.6063, 0.4659], ["Nb", 0.7841, 0.1671, 0.3592], ["O", 0.409, 0.603, 0.7631], ["O", 0.7048, 0.9313, 0.6266], ["O", 0.2288, 0.4369, 0.7836], ["O", 0.0394, 0.6701, 0.4455], ["O", 0.3821, 0.5126, 0.9642], ["Nb", 0.4985, 0.6517, 0.8957], ["O", 0.3689, 0.2444, 0.1783], ["Y", 0.2158, 0.6243, 0.8308], ["N", 0.9252, 0.7474, 0.1428]]}, "structure_after_r2scan": {"lattice_angstrom": [[11.488, -0.379, -0.113], [-0.379, 11.421, -0.159], [-0.113, -0.159, 11.054]], "sites_fractional": [["O", 0.5423, 0.9094, 0.9627], ["Y", 0.4843, 0.0974, 0.9125], ["N", 0.8313, 0.4828, 0.013], ["O", 0.5061, 0.9485, 0.4665], ["Y", 0.8751, 0.2774, 0.6188], ["Y", 0.6984, 0.8965, 0.8527], ["N", 0.2226, 0.9563, 0.8498], ["Y", 0.1115, 0.2771, 0.9123], ["O", 0.7294, 0.3005, 0.2935], ["O", 0.3956, 0.2671, 0.941], ["Nb", 0.9708, 0.584, 0.1122], ["O", 0.2117, 0.2047, 0.748], ["O", 0.1191, 0.126, 0.0267], ["O", 0.4312, 0.6777, 0.3876], ["O", 0.0826, 0.7508, 0.7797], ["Nb", 0.2411, 0.0451, 0.7092], ["Nb", 0.8739, 0.9752, 0.6451], ["Y", 0.4253, 0.3882, 0.7812], ["O", 0.5965, 0.4771, 0.399], ["Nb", 0.902, 0.4637, 0.8522], ["O", 0.5204, 0.2556, 0.6631], ["O", 0.2578, 0.8879, 0.136], ["O", 0.0401, 0.5363, 0.931], ["Nb", 0.424, 0.8633, 0.0822], ["N", 0.3736, 0.7391, 0.9627], ["O", 0.8822, 0.0972, 0.5054], ["O", 0.7792, 0.3257, 0.8045], ["O", 0.2011, 0.1421, 0.3247], ["O", 0.2024, 0.9656, 0.5559], ["Y", 0.5603, 0.2089, 0.2016], ["O", 0.8535, 0.1216, 0.7393], ["O", 0.497, 0.7995, 0.2103], ["Nb", 0.0943, 0.8092, 0.1548], ["N", 0.3113, 0.3895, 0.5627], ["N", 0.1295, 0.6535, 0.1334], ["O", 0.9163, 0.2333, 0.9784], ["O", 0.6262, 0.7135, 0.8126], ["O", 0.4061, 0.0527, 0.719], ["O", 0.6381, 0.0769, 0.8055], ["Y", 0.6951, 0.5972, 0.6409], ["Y", 0.3958, 0.5943, 0.5629], ["Nb", 0.1714, 0.3543, 0.6385], ["Nb", 0.7645, 0.4726, 0.365], ["O", 0.8021, 0.0275, 0.9698], ["O", 0.9994, 0.3515, 0.7649], ["O", 0.9301, 0.5185, 0.269], ["Y", 0.5717, 0.0683, 0.6127], ["O", 0.4923, 0.2603, 0.3991], ["Nb", 0.3549, 0.3811, 0.0772], ["Y", 0.0662, 0.0624, 0.4302], ["O", 0.6459, 0.2056, 0.0055], ["O", 0.369, 0.4607, 0.2354], ["O", 0.0557, 0.8872, 0.3027], ["O", 0.0323, 0.901, 0.0182], ["O", 0.0831, 0.2344, 0.5462], ["O", 0.8532, 0.5709, 0.7501], ["O", 0.6924, 0.1969, 0.5157], ["Y", 0.5194, 0.5809, 0.2427], ["Nb", 0.5789, 0.339, 0.5298], ["O", 0.5981, 0.4764, 0.8766], ["O", 0.1549, 0.432, 0.3488], ["O", 0.6984, 0.796, 0.3607], ["Nb", 0.6652, 0.4841, 0.0314], ["O", 0.5687, 0.7222, 0.5671], ["O", 0.9057, 0.3723, 0.4316], ["O", 0.6798, 0.0718, 0.2827], ["O", 0.7152, 0.5433, 0.2224], ["Nb", 0.0358, 0.4941, 0.4196], ["Y", 0.2557, 0.0856, 0.1497], ["O", 0.0797, 0.4843, 0.5862], ["O", 0.5362, 0.4774, 0.6268], ["O", 0.598, 0.6328, 0.0542], ["O", 0.9271, 0.1225, 0.2793], ["O", 0.197, 0.3674, 0.0658], ["Y", 0.3016, 0.3125, 0.3604], ["O", 0.5581, 0.3913, 0.1232], ["Nb", 0.0619, 0.8973, 0.8468], ["O", 0.4365, 0.0422, 0.1006], ["Y", 0.1203, 0.78, 0.5744], ["O", 0.0487, 0.0074, 0.7148], ["O", 0.2524, 0.6784, 0.6405], ["O", 0.8836, 0.8786, 0.7885], ["O", 0.9452, 0.8754, 0.5239], ["O", 0.7354, 0.412, 0.5573], ["Y", 0.9481, 0.0777, 0.0868], ["Nb", 0.7697, 0.181, 0.8956], ["Y", 0.8856, 0.7573, 0.3562], ["Nb", 0.5514, 0.8036, 0.4219], ["O", 0.8109, 0.6072, 0.465], ["Nb", 0.7893, 0.1626, 0.3616], ["O", 0.4076, 0.5861, 0.77], ["O", 0.7147, 0.9334, 0.6398], ["O", 0.2264, 0.4243, 0.8004], ["O", 0.049, 0.6646, 0.428], ["O", 0.3971, 0.5091, 0.98], ["Nb", 0.4981, 0.6514, 0.9045], ["O", 0.3729, 0.2418, 0.1843], ["Y", 0.2222, 0.6198, 0.8359], ["N", 0.922, 0.7312, 0.1454]]}, "run_times": ["r²SCAN and HSE06 on the channel's crystal in our DFT code (8 atoms): 41 s on 16 vCPUs (AMD EPYC).", "melt, quench and vibrations of the glass with PET-MAD, 6 runs (99 atoms): 1,656 to 3,267 s each on 4 vCPUs (AMD EPYC).", "r²SCAN relaxation of the glass in our DFT code, 6 runs (99 atoms): 288 to 817 s each on 16 vCPUs (AMD EPYC, Intel Xeon).", "levels of the glass in our DFT code, once with HSE06 and twice with dielectric-dependent PBE0, 6 runs (99 atoms): 209 to 540 s each on 16 vCPUs (AMD EPYC, Intel Xeon).", "melt and quench of the insulator on the channel with PET-MAD, 10 runs (227 atoms): 966 to 1,343 s each on 16 vCPUs (AMD EPYC).", "r²SCAN relaxation of the stack in our DFT code, 10 runs (227 atoms): 185 to 435 s each on 16 vCPUs (AMD EPYC, Intel Xeon)."]}